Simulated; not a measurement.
{"material": "amorphous Ge₂₁Te₅₈Se₂₁", "family": "selector and phase-change alloys", "design": {"base": "Te", "second": "Se", "second_percent": 21, "third": "Ge", "third_percent": 21, "fourth": null, "fourth_percent": 0}, "nominal_atomic_percent": {"Ge": 21.0, "Se": 21.0, "Te": 58.0}, "method": "One cell of this glass, which learned potentials quenched from the melt and DFT then relaxed. One cell's values scatter about the glass's. The melts were cooled under a load, which was chosen to bring six trial glasses near their measured densities. So fast a quench leaves more disorder than a real glass has, and the composition may really crystallise or unmix. VASP then calculated the cells in r²SCAN+rVV10 at one k-point, without spin. A cell counts as relaxed if no force is over 0.15 eV/Å. A learned potential proposes how the ions follow a strain or a field, and directions in which it slides are pinned. That can leave one cell's modulus a fifth too high. The moduli are Voigt's averages, an upper bound. Neighbours are counted within 0.4 Å of the sum of their covalent radii but not across four-membered rings, and their means are over the atoms. The mean bond length averages each kind of bond's median. The formation energy is from the elements' crystals and molecules, whose runs had their own cutoff and k-meshes, with no correction. The electrons' responses are plain r²SCAN's. The spectrum is of independent electrons on a finer mesh, with the empty bands raised by HSE06's shift. Tauc's line is fitted where α is 100,000 to 400,000 per cm. The index is at 1550 nm, from that spectrum alone. The index leaves out the defects' absorption, below the Tauc gap or under 0.25 eV in r²SCAN. A nearly gapless cell's index can be a fifth from the others'.", "check_against_measurements": {"summary": "Against measurements on chalcogenide films and glasses, this method's mean error, and its root-mean-square error in a change, were: density 3% low and 4% (32 cases, and 1 with no value); Young's modulus 14% low and 20% (32 cases); index 7% high and 11% (18 cases); dielectric constant κ 4% high and 24% (8 cases, and 2 with no value); Tauc gap 22% low and 29% (27 cases). Over amorphous materials of all sorts, they were 1% high and 2% for 50 bond lengths, and 1% high and 13% for 53 coordination numbers. Between like materials the Tauc gap did no better than predicting no change. There were too few cases to judge dielectric constant κ. No formation energy or thermal conductivity was compared.", "properties": {"density": {"bar": "met", "least_change_taken_as_resolved": "10%"}, "Young's modulus": {"bar": "missed, with an error in a change of 20%, against a bar of 13% and 44% for predicting no change", "least_change_taken_as_resolved": "22%"}, "refractive index": {"bar": "missed, with an error in a change of 11%, against a bar of 3.5% and 22% for predicting no change", "least_change_taken_as_resolved": "13%"}, "mean bond length": {"bar": "missed, with an error in a change of 2.7% among films, against a bar of 2% and 22% for predicting no change", "least_change_taken_as_resolved": "4%"}, "mean coordination number": {"bar": "missed, with an error in a change of 13% (15% among films), against a bar of 10% and 69% for predicting no change", "least_change_taken_as_resolved": "17%"}}, "failed": {"Tauc gap, between like materials": "an error in a change of 29%, against a bar of 9% and 24% for predicting no change"}}, "atoms_in_the_cell": {"Ge": 21, "Se": 21, "Te": 58}, "density_g_per_cm3": 5.251, "youngs_modulus_gpa": 22.045, "mean_coordination": 2.58, "mean_bond_length_angstrom": 2.625, "formation_energy_ev_per_atom": -0.006, "bulk_modulus_gpa": 16.46, "shear_modulus_gpa": 8.633, "failures": [], "structure_from_the_learned_potential": {"cubic_cell_side_angstrom": 14.856, "positions_angstrom": {"Ge": [[4.662, 5.149, 12.037], [3.007, 6.078, 0.382], [1.463, 4.101, 9.992], [3.152, 8.088, 3.618], [14.726, 12.977, 7.276], [13.488, 5.292, 11.814], [2.608, 9.346, 6.371], [9.281, 6.238, 1.807], [10.237, 3.78, 10.805], [0.688, 3.406, 5.855], [12.75, 6.256, 0.866], [11.213, 14.252, 1.15], [3.082, 2.363, 14.428], [3.352, 6.972, 9.133], [13.744, 5.873, 4.725], [8.608, 13.498, 3.772], [10.519, 2.817, 0.64], [10.398, 7.434, 4.991], [12.949, 3.452, 8.233], [12.608, 10.929, 8.429], [9.775, 10.841, 5.767]], "Se": [[1.101, 8.86, 4.551], [10.489, 13.023, 5.203], [10.424, 9.548, 3.861], [2.841, 6.612, 11.453], [3.13, 4.857, 8.184], [4.52, 8.161, 5.553], [12.426, 7.187, 6.223], [14.242, 10.697, 6.702], [12.705, 13.326, 8.539], [11.13, 5.556, 12.144], [10.535, 9.918, 7.826], [5.179, 5.801, 14.265], [8.149, 3.15, 11.682], [0.908, 5.765, 5.999], [9.175, 12.844, 1.566], [12.679, 3.876, 0.67], [10.451, 5.438, 3.692], [14.265, 6.892, 2.601], [14.289, 5.74, 9.646], [10.85, 7.666, 0.688], [1.725, 8.598, 8.461]], "Te": [[7.016, 1.245, 0.045], [2.464, 14.729, 4.811], [4.079, 2.581, 11.993], [3.416, 11.591, 12.73], [14.415, 14.547, 5.167], [6.022, 1.725, 9.147], [9.727, 13.192, 10.024], [7.273, 11.092, 6.509], [1.216, 14.595, 10.918], [11.856, 11.768, 14.167], [6.512, 11.915, 4.026], [8.219, 7.548, 6.405], [7.915, 7.701, 13.093], [14.085, 7.198, 13.576], [6.792, 5.099, 6.269], [0.052, 12.046, 11.401], [6.899, 5.417, 10.565], [10.167, 5.147, 8.597], [1.625, 0.174, 14.436], [14.2, 2.835, 12.307], [11.497, 1.418, 6.795], [9.486, 11.211, 12.794], [10.374, 0.835, 13.808], [5.616, 13.823, 9.109], [14.35, 13.064, 2.448], [9.456, 0.735, 8.639], [13.037, 9.655, 10.651], [7.255, 13.709, 11.304], [7.067, 7.47, 2.305], [2.189, 13.223, 8.54], [3.375, 11.793, 6.181], [2.16, 11.861, 2.354], [2.506, 2.572, 4.15], [7.974, 9.433, 0.499], [5.452, 14.836, 5.448], [4.634, 10.269, 10.383], [12.964, 13.661, 12.524], [6.734, 4.272, 3.684], [0.553, 2.09, 8.125], [5.847, 9.797, 12.88], [13.272, 3.307, 4.573], [10.335, 8.814, 11.696], [10.55, 1.64, 2.978], [4.534, 14.063, 13.099], [4.854, 2.17, 1.508], [12.183, 1.978, 10.494], [6.642, 13.351, 0.155], [4.009, 9.594, 1.586], [1.921, 8.436, 14.852], [4.755, 2.328, 6.771], [7.853, 1.172, 4.031], [3.465, 5.655, 2.888], [14.461, 0.82, 1.442], [1.286, 4.203, 14.715], [5.786, 7.875, 8.998], [9.283, 3.37, 6.667], [8.553, 4.392, 0.13], [0.564, 11.644, 0.062]]}}, "structure_relaxed_by_dft": {"cubic_cell_side_angstrom": 14.959, "positions_angstrom": {"Ge": [[4.705, 5.232, 12.122], [3.051, 6.026, 0.392], [1.438, 4.148, 10.11], [3.185, 8.172, 3.628], [14.608, 12.957, 7.112], [13.527, 5.395, 11.929], [2.606, 9.334, 6.459], [9.414, 6.342, 1.806], [10.258, 3.941, 10.906], [0.709, 3.381, 5.951], [12.845, 6.283, 0.868], [11.353, 14.456, 1.074], [2.996, 2.234, 14.351], [3.365, 6.954, 9.191], [13.818, 5.851, 4.713], [8.745, 13.63, 3.771], [10.567, 2.884, 0.63], [10.484, 7.465, 5.046], [13.066, 3.757, 8.308], [12.599, 10.935, 8.409], [9.882, 10.893, 5.797]], "Se": [[1.135, 8.922, 4.61], [10.502, 13.135, 5.36], [10.593, 9.591, 3.923], [2.865, 6.667, 11.532], [3.131, 4.819, 8.284], [4.562, 8.272, 5.574], [12.505, 7.118, 6.28], [14.086, 10.676, 6.548], [12.624, 13.335, 8.411], [11.171, 5.655, 12.298], [10.496, 9.954, 7.918], [5.218, 5.814, 14.376], [8.169, 3.237, 11.701], [0.891, 5.76, 6.008], [9.477, 12.892, 1.61], [12.743, 3.901, 0.882], [10.589, 5.519, 3.688], [14.372, 6.895, 2.61], [14.309, 5.802, 9.72], [10.971, 7.72, 0.617], [1.688, 8.533, 8.499]], "Te": [[6.995, 1.192, 0.116], [2.581, 14.8, 4.919], [4.089, 2.661, 11.974], [3.383, 11.637, 13.022], [14.561, 14.744, 5.167], [6.281, 1.284, 9.157], [9.683, 13.303, 10.101], [7.366, 11.103, 6.436], [1.829, 14.956, 11.217], [12.077, 12.196, 14.093], [6.676, 11.932, 3.935], [8.19, 7.624, 6.291], [8.039, 7.885, 13.055], [14.222, 7.238, 13.701], [6.888, 5.125, 6.297], [0.197, 12.672, 11.298], [6.887, 5.528, 10.568], [10.24, 5.244, 8.644], [1.186, 0.31, 14.086], [14.185, 2.938, 12.488], [11.57, 1.454, 6.896], [9.768, 11.353, 12.707], [10.34, 0.925, 13.876], [5.658, 13.516, 9.321], [14.347, 13.208, 2.526], [9.55, 0.832, 8.88], [13.3, 9.849, 10.658], [7.145, 13.674, 11.613], [7.203, 7.6, 2.226], [1.92, 12.924, 8.509], [3.448, 11.808, 6.477], [1.978, 11.98, 2.239], [2.636, 2.566, 4.349], [8.17, 9.511, 0.398], [5.544, 14.855, 5.467], [4.465, 10.323, 10.624], [12.964, 14.069, 12.293], [6.892, 4.281, 3.698], [0.534, 2.152, 8.278], [5.872, 9.889, 13.013], [13.41, 3.262, 4.614], [10.703, 8.964, 11.679], [10.638, 1.683, 2.963], [4.686, 14.043, 13.356], [4.664, 1.998, 1.401], [12.295, 2.213, 10.519], [6.809, 13.375, 0.237], [4.0, 9.618, 1.571], [2.006, 8.401, 14.935], [4.945, 2.206, 6.924], [7.95, 1.251, 4.028], [3.5, 5.723, 2.921], [14.708, 0.893, 1.74], [1.303, 4.141, 14.872], [5.738, 7.963, 9.054], [9.369, 3.389, 6.72], [8.618, 4.479, 0.188], [14.881, 11.174, 0.482]]}}, "run_times": ["melt and quench on a learned NEP in LAMMPS, and an anneal on PET-MAD-S 1.6, 6 runs (100 atoms): 819 to 1,059 s each on 4 vCPUs (AMD EPYC).", "r²SCAN+rVV10 relaxation in VASP, 6 runs (100 atoms): 660 to 1,915 s each on 16 vCPUs (AMD EPYC, Intel Xeon).", "r²SCAN response to a field in VASP, with no result, 2 runs: 110 to 122 s each on 16 vCPUs (AMD EPYC, Intel Xeon).", "r²SCAN+rVV10 elastic constants in VASP, 6 runs (100 atoms): 901 to 1,395 s each on 16 vCPUs (AMD EPYC).", "HSE06 levels in VASP, 4 runs (100 atoms): 166 to 442 s each on 16 vCPUs (AMD EPYC).", "r²SCAN optical spectrum in VASP, 4 runs (100 atoms): 560 to 741 s each on 16 vCPUs (AMD EPYC, Intel Xeon).", "r²SCAN response to a field in VASP, 2 runs (100 atoms): 3,575 to 4,802 s each on 16 vCPUs (AMD EPYC).", "r²SCAN+rVV10 force constants in VASP, 2 runs (100 atoms): 562 to 774 s each on 16 vCPUs (AMD EPYC, Intel Xeon)."]}